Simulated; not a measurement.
{"formula": "Mg2PtCu", "space_group": "I-4m2", "property": "electric field gradients and quadrupole couplings", "method": {"name": "r²SCAN", "program": "dft", "known_error": "These runs use's own PAW data, which differ from the ground state's."}, "notes": ["The gradients are for atoms at rest. Vzz is the tensor's principal value of largest size. A coupling is the size of eQVzz/h, for the isotope's tabulated quadrupole moment Q (Stone, IAEA, INDC(NDS)-0833, 2021). A site's number counts its element's sites in the structure's order.", "Spin–orbit coupling is left out, which can move the gradients at and beside Pt. In our tests it moved some heavy elements' by next to nothing, and Bi's in Bi₂Se₃ by over half.", "We haven't compared a gradient at Pt with measurement, so the known error doesn't cover it."], "caution": "Some of these results are doubtful; see the notes after them.", "values": {"sites": {"Mg1": {"Vzz_1e21_V_per_m2": 1.59, "asymmetry": 0.0, "isotope": "25Mg", "quadrupole_coupling_size_MHz": 7.64, "highest_NQR_line_MHz": 2.29}, "Mg2": {"Vzz_1e21_V_per_m2": -0.22, "asymmetry": 0.0, "isotope": "25Mg", "quadrupole_coupling_size_MHz": 1.07, "highest_NQR_line_MHz": 0.32}, "Pt": {"Vzz_1e21_V_per_m2": -15.8, "asymmetry": 0.0, "Vzz_axis": "along c"}, "Cu": {"Vzz_1e21_V_per_m2": -2.49, "asymmetry": 0.0, "isotope": "63Cu", "quadrupole_coupling_size_MHz": 13.3, "highest_NQR_line_MHz": 6.63}}}, "structure": {"cell": {"a": 3.848, "c": 8.261}, "sites": [["Mg", "2a", 0, 0, 0], ["Mg", "2c", 0, 0.5, 0.25], ["Pt", "2b", 0, 0, 0.5], ["Cu", "2d", 0, 0.5, 0.75]], "relaxed_in": "r²SCAN", "starting_structure": "a calculated one from the Alexandria database"}, "ground_state": {"method": "r²SCAN", "program": "dft", "energy_above_hull_meV_per_atom": 82, "magnetic_order": "none"}, "notes_on_the_results": {"notes": ["By Löwdin's projections in the DFT code, Pt's d orbitals hold 9.46 electrons, and dxy + dx²−y² − (dxz + dyz)/2 − dz² is +0.03, with z along the axis of Vzz. These counts move charge from anions to cations, so they compare only between sites with like neighbours, and to about 0.03 electron. A positive imbalance makes Vzz more positive, but uneven p orbitals, which aren't counted, often outweigh it.", "The gradient at Pt is what is left of large parts that cancel.", "At Mg1, Mg2 and Cu, a coarser mesh of k-points may change the gradient by up to a quarter, or by 0.04 × 10²¹ V/m² where it is small.", "The remaining notes are on the crystal's structure and ground state.", "Another structure of this formula, one built by analogy with a form of Mg₂PtAg, in space group Fm-3m, lies 53 meV per atom below the crystal."]}, "run_times": {"this_property": ["r²SCAN single point with electric field gradients (4 atoms, 16,200 k-points): 2.6 min on 4 vCPUs (Intel Xeon).", "r²SCAN single point with electric field gradients on a coarser k-mesh as a check (4 atoms, 6,615 k-points): 33 s on 4 vCPUs (Intel Xeon).", "r²SCAN single point (4 atoms, 3,456 k-points): 42 s on 4 vCPUs (Intel Xeon).", "Together these used 16 vCPU-minutes."]}}